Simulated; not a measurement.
{"series": "Si–Si + NH₃ → Si–NH₂ + H–Si, at the vacancy that O153 leaves in a stack of SiO₂ on Si(001) (model 3), and in stacks of the same bonding, by the channel's share of Ge", "what_changes": "the channel's share of Ge", "about": "These values are gathered from the members' own records, and the series may have further members that aren't given here. A pair of members is compared in the methods that have both. The methods disagree on it if two put it in opposite orders, each by more than any stated margin, and it's otherwise too close to tell if one is within that margin. Signs are counted likewise. A percentage is null where the mean size is within the margin. Agreement between methods doesn't show that they're right.", "quantities": [{"quantity": "the barrier from the start, in eV", "methods_and_checks": [{"for": ["0%: a vacancy of O, with Si"], "about": "Plane-wave PAW DFT, with waves that fade out about a cutoff of 510 eV and end at 561, the one k-point (¼, ¼, ¼) and 0.01 eV of Gaussian smearing. A learned potential proposed each route, and r²SCAN and HSE06 each relaxed its ends and its elastic band, unless a member's note says otherwise. The other hybrids are single points on HSE06's path, and the other functionals on r²SCAN's. Each member has its own lowest route, so the partner atoms can differ, as well as what the series changes. A route has a start and an end. Each is this route's own local minimum, with the reactants or the products side by side, and their lowest form can lie well under it. A site alone was relaxed once from the clean stack's structure, with no search for lower forms. Against 10 measured activation energies of H₂'s reaction with dangling bonds and of the H's loss, with zero-point terms, HSE06 was 0.35 eV off on average (16% of their size). That missed our marks, but beat predicting no change between like cases. The others' mean misses were: HISS 0.36 eV (17%), r²SCAN 0.39 eV (18%). At the Si and Ge of a channel, its barriers counted from H₂ in the gas were on average 0.33 eV too low (21%), and its energies to free an H atom 0.48 eV too high (18%). Some of the measured barriers count from H₂ dissolved in the oxide, which could move that first error by 0.1 eV (6%) either way. Those are all in Si, SiGe, SiC or SiO₂, and no other material's, passivant's or step's energy was checked. On SiO₂ on Si(001) (model 3): The disorder of so small a cell leaves a built-in field of about 0.5 V/nm in the film, in HSE06, which shifts its levels with depth."}, {"for": ["25%: a vacancy of O, with Si₀.₇₅Ge₀.₂₅"], "about": "Plane-wave PAW DFT, with waves that fade out about a cutoff of 510 eV and end at 561, the one k-point (¼, ¼, ¼) and 0.01 eV of Gaussian smearing. A learned potential proposed each route, and r²SCAN and HSE06 each relaxed its ends and its elastic band, unless a member's note says otherwise. The other hybrids are single points on HSE06's path, and the other functionals on r²SCAN's. Each member has its own lowest route, so the partner atoms can differ, as well as what the series changes. A route has a start and an end. Each is this route's own local minimum, with the reactants or the products side by side, and their lowest form can lie well under it. A site alone was relaxed once from the clean stack's structure, with no search for lower forms. Against 10 measured activation energies of H₂'s reaction with dangling bonds and of the H's loss, with zero-point terms, HSE06 was 0.35 eV off on average (16% of their size). That missed our marks, but beat predicting no change between like cases. The others' mean misses were: HISS 0.36 eV (17%), r²SCAN 0.39 eV (18%). At the Si and Ge of a channel, its barriers counted from H₂ in the gas were on average 0.33 eV too low (21%), and its energies to free an H atom 0.48 eV too high (18%). Some of the measured barriers count from H₂ dissolved in the oxide, which could move that first error by 0.1 eV (6%) either way. Those are all in Si, SiGe, SiC or SiO₂, and no other material's, passivant's or step's energy was checked. On SiO₂ on strained Si₀.₇₅Ge₀.₂₅(001): The disorder of so small a cell leaves a built-in field of about 0.5 V/nm in the film, in HSE06, which shifts its levels with depth. The alloy's order has two planes of pure Si and two of half Ge in turn, which a trend with depth will follow. The three planes beside interface 2 have no Ge."}], "members": [{"member": "0%: a vacancy of O, with Si", "note": "In HSE06 and r²SCAN the program warned that an end may lie above its minimum, which would make the barrier from it too low. In HSE06 and r²SCAN an atom over 5 Å away moves by over 0.4 Å between the ends, so the energies may include a change in the stack itself. In r²SCAN the path passes a well of at least 0.21 eV, so it is more than one step, and only one of its tops was climbed. In r²SCAN the path dips at least 0.06 eV under its start on that side of the top, so the barrier from that dip is higher.", "HSE06": 0.96, "HISS": 0.8, "r²SCAN": 1.11, "r²SCAN+rVV10": 1.13, "RPBE": 1.67}, {"member": "25%: a vacancy of O, with Si₀.₇₅Ge₀.₂₅", "note": "In HSE06 and r²SCAN the program warned that an end may lie above its minimum, which would make the barrier from it too low. In HSE06 and r²SCAN an atom over 5 Å away moves by over 0.4 Å between the ends, so the energies may include a change in the stack itself. In HSE06 the path dips at least 0.09 eV under its start on that side of the top, so the barrier from that dip is higher.", "HSE06": 1.08, "HISS": 0.87, "r²SCAN": 1.19, "r²SCAN+rVV10": 1.2, "RPBE": 1.84}], "agreement": {"margin": 0.05, "all methods": {"on_each_member's_sign": {"agree": 2, "disagree": 0}, "on_each_pair's_order": {"agree": 1, "disagree": 0}}, "HISS against HSE06": {"on_each_member's_sign": {"agree": 2, "disagree": 0}, "on_each_pair's_order": {"agree": 1, "disagree": 0}, "mean_difference": -0.185, "mean_absolute_difference_as_percent_of_the_mean_size": 18.1, "mean_absolute_difference_in_changes_between_members_as_percent_of_their_mean_size": 41.7}, "r²SCAN against HSE06": {"on_each_member's_sign": {"agree": 2, "disagree": 0}, "on_each_pair's_order": {"agree": 1, "disagree": 0}, "mean_difference": 0.13, "mean_absolute_difference_as_percent_of_the_mean_size": 12.7, "mean_absolute_difference_in_changes_between_members_as_percent_of_their_mean_size": 33.3}, "r²SCAN+rVV10 against HSE06": {"on_each_member's_sign": {"agree": 2, "disagree": 0}, "on_each_pair's_order": {"agree": 1, "disagree": 0}, "mean_difference": 0.145, "mean_absolute_difference_as_percent_of_the_mean_size": 14.2, "mean_absolute_difference_in_changes_between_members_as_percent_of_their_mean_size": 41.7}, "RPBE against HSE06": {"on_each_member's_sign": {"agree": 2, "disagree": 0}, "on_each_pair's_order": {"agree": 1, "disagree": 0}, "mean_difference": 0.735, "mean_absolute_difference_as_percent_of_the_mean_size": 72.1, "mean_absolute_difference_in_changes_between_members_as_percent_of_their_mean_size": 41.7}}}, {"quantity": "the reverse barrier, in eV", "methods_and_checks": [{"for": ["0%: a vacancy of O, with Si"], "about": "Plane-wave PAW DFT, with waves that fade out about a cutoff of 510 eV and end at 561, the one k-point (¼, ¼, ¼) and 0.01 eV of Gaussian smearing. A learned potential proposed each route, and r²SCAN and HSE06 each relaxed its ends and its elastic band, unless a member's note says otherwise. The other hybrids are single points on HSE06's path, and the other functionals on r²SCAN's. Each member has its own lowest route, so the partner atoms can differ, as well as what the series changes. A route has a start and an end. Each is this route's own local minimum, with the reactants or the products side by side, and their lowest form can lie well under it. A site alone was relaxed once from the clean stack's structure, with no search for lower forms. Against 10 measured activation energies of H₂'s reaction with dangling bonds and of the H's loss, with zero-point terms, HSE06 was 0.35 eV off on average (16% of their size). That missed our marks, but beat predicting no change between like cases. The others' mean misses were: HISS 0.36 eV (17%), r²SCAN 0.39 eV (18%). At the Si and Ge of a channel, its barriers counted from H₂ in the gas were on average 0.33 eV too low (21%), and its energies to free an H atom 0.48 eV too high (18%). Some of the measured barriers count from H₂ dissolved in the oxide, which could move that first error by 0.1 eV (6%) either way. Those are all in Si, SiGe, SiC or SiO₂, and no other material's, passivant's or step's energy was checked. On SiO₂ on Si(001) (model 3): The disorder of so small a cell leaves a built-in field of about 0.5 V/nm in the film, in HSE06, which shifts its levels with depth."}, {"for": ["25%: a vacancy of O, with Si₀.₇₅Ge₀.₂₅"], "about": "Plane-wave PAW DFT, with waves that fade out about a cutoff of 510 eV and end at 561, the one k-point (¼, ¼, ¼) and 0.01 eV of Gaussian smearing. A learned potential proposed each route, and r²SCAN and HSE06 each relaxed its ends and its elastic band, unless a member's note says otherwise. The other hybrids are single points on HSE06's path, and the other functionals on r²SCAN's. Each member has its own lowest route, so the partner atoms can differ, as well as what the series changes. A route has a start and an end. Each is this route's own local minimum, with the reactants or the products side by side, and their lowest form can lie well under it. A site alone was relaxed once from the clean stack's structure, with no search for lower forms. Against 10 measured activation energies of H₂'s reaction with dangling bonds and of the H's loss, with zero-point terms, HSE06 was 0.35 eV off on average (16% of their size). That missed our marks, but beat predicting no change between like cases. The others' mean misses were: HISS 0.36 eV (17%), r²SCAN 0.39 eV (18%). At the Si and Ge of a channel, its barriers counted from H₂ in the gas were on average 0.33 eV too low (21%), and its energies to free an H atom 0.48 eV too high (18%). Some of the measured barriers count from H₂ dissolved in the oxide, which could move that first error by 0.1 eV (6%) either way. Those are all in Si, SiGe, SiC or SiO₂, and no other material's, passivant's or step's energy was checked. On SiO₂ on strained Si₀.₇₅Ge₀.₂₅(001): The disorder of so small a cell leaves a built-in field of about 0.5 V/nm in the film, in HSE06, which shifts its levels with depth. The alloy's order has two planes of pure Si and two of half Ge in turn, which a trend with depth will follow. The three planes beside interface 2 have no Ge."}], "members": [{"member": "0%: a vacancy of O, with Si", "note": "In HSE06 and r²SCAN the program warned that an end may lie above its minimum, which would make the barrier from it too low. In HSE06 and r²SCAN an atom over 5 Å away moves by over 0.4 Å between the ends, so the energies may include a change in the stack itself. In r²SCAN the path passes a well of at least 0.21 eV, so it is more than one step, and only one of its tops was climbed. In r²SCAN the path dips at least 0.06 eV under its start on that side of the top, so the barrier from that dip is higher.", "HSE06": 2.2, "HISS": 2.44, "r²SCAN": 2.25, "r²SCAN+rVV10": 2.2, "RPBE": 2.05}, {"member": "25%: a vacancy of O, with Si₀.₇₅Ge₀.₂₅", "note": "In HSE06 and r²SCAN the program warned that an end may lie above its minimum, which would make the barrier from it too low. In HSE06 and r²SCAN an atom over 5 Å away moves by over 0.4 Å between the ends, so the energies may include a change in the stack itself. In HSE06 the path dips at least 0.09 eV under its start on that side of the top, so the barrier from that dip is higher.", "HSE06": 2.21, "HISS": 2.44, "r²SCAN": 2.26, "r²SCAN+rVV10": 2.21, "RPBE": 2.06}], "agreement": {"margin": 0.05, "all methods": {"on_each_member's_sign": {"agree": 2, "disagree": 0}, "on_each_pair's_order": {"agree": 0, "disagree": 0, "too_close_to_tell": 1}}, "HISS against HSE06": {"on_each_member's_sign": {"agree": 2, "disagree": 0}, "on_each_pair's_order": {"agree": 0, "disagree": 0, "too_close_to_tell": 1}, "mean_difference": 0.235, "mean_absolute_difference_as_percent_of_the_mean_size": 10.7, "mean_absolute_difference_in_changes_between_members_as_percent_of_their_mean_size": null}, "r²SCAN against HSE06": {"on_each_member's_sign": {"agree": 2, "disagree": 0}, "on_each_pair's_order": {"agree": 0, "disagree": 0, "too_close_to_tell": 1}, "mean_difference": 0.05, "mean_absolute_difference_as_percent_of_the_mean_size": 2.3, "mean_absolute_difference_in_changes_between_members_as_percent_of_their_mean_size": null}, "r²SCAN+rVV10 against HSE06": {"on_each_member's_sign": {"agree": 2, "disagree": 0}, "on_each_pair's_order": {"agree": 0, "disagree": 0, "too_close_to_tell": 1}, "mean_difference": 0.0, "mean_absolute_difference_as_percent_of_the_mean_size": 0.0, "mean_absolute_difference_in_changes_between_members_as_percent_of_their_mean_size": null}, "RPBE against HSE06": {"on_each_member's_sign": {"agree": 2, "disagree": 0}, "on_each_pair's_order": {"agree": 0, "disagree": 0, "too_close_to_tell": 1}, "mean_difference": -0.15, "mean_absolute_difference_as_percent_of_the_mean_size": 6.8, "mean_absolute_difference_in_changes_between_members_as_percent_of_their_mean_size": null}}}, {"quantity": "the reaction energy, in eV", "methods_and_checks": [{"for": ["0%: a vacancy of O, with Si"], "about": "Plane-wave PAW DFT, with waves that fade out about a cutoff of 510 eV and end at 561, the one k-point (¼, ¼, ¼) and 0.01 eV of Gaussian smearing. A learned potential proposed each route, and r²SCAN and HSE06 each relaxed its ends and its elastic band, unless a member's note says otherwise. The other hybrids are single points on HSE06's path, and the other functionals on r²SCAN's. Each member has its own lowest route, so the partner atoms can differ, as well as what the series changes. A route has a start and an end. Each is this route's own local minimum, with the reactants or the products side by side, and their lowest form can lie well under it. A site alone was relaxed once from the clean stack's structure, with no search for lower forms. Against 10 measured activation energies of H₂'s reaction with dangling bonds and of the H's loss, with zero-point terms, HSE06 was 0.35 eV off on average (16% of their size). That missed our marks, but beat predicting no change between like cases. The others' mean misses were: HISS 0.36 eV (17%), r²SCAN 0.39 eV (18%). At the Si and Ge of a channel, its barriers counted from H₂ in the gas were on average 0.33 eV too low (21%), and its energies to free an H atom 0.48 eV too high (18%). Some of the measured barriers count from H₂ dissolved in the oxide, which could move that first error by 0.1 eV (6%) either way. Those are all in Si, SiGe, SiC or SiO₂, and no other material's, passivant's or step's energy was checked. On SiO₂ on Si(001) (model 3): The disorder of so small a cell leaves a built-in field of about 0.5 V/nm in the film, in HSE06, which shifts its levels with depth."}, {"for": ["25%: a vacancy of O, with Si₀.₇₅Ge₀.₂₅"], "about": "Plane-wave PAW DFT, with waves that fade out about a cutoff of 510 eV and end at 561, the one k-point (¼, ¼, ¼) and 0.01 eV of Gaussian smearing. A learned potential proposed each route, and r²SCAN and HSE06 each relaxed its ends and its elastic band, unless a member's note says otherwise. The other hybrids are single points on HSE06's path, and the other functionals on r²SCAN's. Each member has its own lowest route, so the partner atoms can differ, as well as what the series changes. A route has a start and an end. Each is this route's own local minimum, with the reactants or the products side by side, and their lowest form can lie well under it. A site alone was relaxed once from the clean stack's structure, with no search for lower forms. Against 10 measured activation energies of H₂'s reaction with dangling bonds and of the H's loss, with zero-point terms, HSE06 was 0.35 eV off on average (16% of their size). That missed our marks, but beat predicting no change between like cases. The others' mean misses were: HISS 0.36 eV (17%), r²SCAN 0.39 eV (18%). At the Si and Ge of a channel, its barriers counted from H₂ in the gas were on average 0.33 eV too low (21%), and its energies to free an H atom 0.48 eV too high (18%). Some of the measured barriers count from H₂ dissolved in the oxide, which could move that first error by 0.1 eV (6%) either way. Those are all in Si, SiGe, SiC or SiO₂, and no other material's, passivant's or step's energy was checked. On SiO₂ on strained Si₀.₇₅Ge₀.₂₅(001): The disorder of so small a cell leaves a built-in field of about 0.5 V/nm in the film, in HSE06, which shifts its levels with depth. The alloy's order has two planes of pure Si and two of half Ge in turn, which a trend with depth will follow. The three planes beside interface 2 have no Ge."}], "members": [{"member": "0%: a vacancy of O, with Si", "note": "In HSE06 and r²SCAN the program warned that an end may lie above its minimum, which would make the barrier from it too low. In HSE06 and r²SCAN an atom over 5 Å away moves by over 0.4 Å between the ends, so the energies may include a change in the stack itself. In r²SCAN the path passes a well of at least 0.21 eV, so it is more than one step, and only one of its tops was climbed. In r²SCAN the path dips at least 0.06 eV under its start on that side of the top, so the barrier from that dip is higher.", "HSE06": -1.24, "HISS": -1.64, "r²SCAN": -1.13, "r²SCAN+rVV10": -1.07, "RPBE": -0.38}, {"member": "25%: a vacancy of O, with Si₀.₇₅Ge₀.₂₅", "note": "In HSE06 and r²SCAN the program warned that an end may lie above its minimum, which would make the barrier from it too low. In HSE06 and r²SCAN an atom over 5 Å away moves by over 0.4 Å between the ends, so the energies may include a change in the stack itself. In HSE06 the path dips at least 0.09 eV under its start on that side of the top, so the barrier from that dip is higher.", "HSE06": -1.13, "HISS": -1.57, "r²SCAN": -1.06, "r²SCAN+rVV10": -1.01, "RPBE": -0.22}], "agreement": {"margin": 0.05, "all methods": {"on_each_member's_sign": {"agree": 2, "disagree": 0}, "on_each_pair's_order": {"agree": 1, "disagree": 0}}, "HISS against HSE06": {"on_each_member's_sign": {"agree": 2, "disagree": 0}, "on_each_pair's_order": {"agree": 1, "disagree": 0}, "mean_difference": -0.42, "mean_absolute_difference_as_percent_of_the_mean_size": 35.4, "mean_absolute_difference_in_changes_between_members_as_percent_of_their_mean_size": 36.4}, "r²SCAN against HSE06": {"on_each_member's_sign": {"agree": 2, "disagree": 0}, "on_each_pair's_order": {"agree": 1, "disagree": 0}, "mean_difference": 0.09, "mean_absolute_difference_as_percent_of_the_mean_size": 7.6, "mean_absolute_difference_in_changes_between_members_as_percent_of_their_mean_size": 36.4}, "r²SCAN+rVV10 against HSE06": {"on_each_member's_sign": {"agree": 2, "disagree": 0}, "on_each_pair's_order": {"agree": 1, "disagree": 0}, "mean_difference": 0.145, "mean_absolute_difference_as_percent_of_the_mean_size": 12.2, "mean_absolute_difference_in_changes_between_members_as_percent_of_their_mean_size": 45.5}, "RPBE against HSE06": {"on_each_member's_sign": {"agree": 2, "disagree": 0}, "on_each_pair's_order": {"agree": 1, "disagree": 0}, "mean_difference": 0.885, "mean_absolute_difference_as_percent_of_the_mean_size": 74.7, "mean_absolute_difference_in_changes_between_members_as_percent_of_their_mean_size": 45.5}}}, {"quantity": "the top's height over the separated reactants, with the site neutral, any molecule in the gas and any carrier at the band edge of the material that each member names, in eV", "methods_and_checks": [{"for": ["0%: a vacancy of O, with Si"], "about": "Plane-wave PAW DFT, with waves that fade out about a cutoff of 510 eV and end at 561, the one k-point (¼, ¼, ¼) and 0.01 eV of Gaussian smearing. A learned potential proposed each route, and r²SCAN and HSE06 each relaxed its ends and its elastic band, unless a member's note says otherwise. The other hybrids are single points on HSE06's path, and the other functionals on r²SCAN's. Each member has its own lowest route, so the partner atoms can differ, as well as what the series changes. A route has a start and an end. Each is this route's own local minimum, with the reactants or the products side by side, and their lowest form can lie well under it. A site alone was relaxed once from the clean stack's structure, with no search for lower forms. Against 10 measured activation energies of H₂'s reaction with dangling bonds and of the H's loss, with zero-point terms, HSE06 was 0.35 eV off on average (16% of their size). That missed our marks, but beat predicting no change between like cases. The others' mean misses were: HISS 0.36 eV (17%), r²SCAN 0.39 eV (18%). At the Si and Ge of a channel, its barriers counted from H₂ in the gas were on average 0.33 eV too low (21%), and its energies to free an H atom 0.48 eV too high (18%). Some of the measured barriers count from H₂ dissolved in the oxide, which could move that first error by 0.1 eV (6%) either way. Those are all in Si, SiGe, SiC or SiO₂, and no other material's, passivant's or step's energy was checked. On SiO₂ on Si(001) (model 3): The disorder of so small a cell leaves a built-in field of about 0.5 V/nm in the film, in HSE06, which shifts its levels with depth."}, {"for": ["25%: a vacancy of O, with Si₀.₇₅Ge₀.₂₅"], "about": "Plane-wave PAW DFT, with waves that fade out about a cutoff of 510 eV and end at 561, the one k-point (¼, ¼, ¼) and 0.01 eV of Gaussian smearing. A learned potential proposed each route, and r²SCAN and HSE06 each relaxed its ends and its elastic band, unless a member's note says otherwise. The other hybrids are single points on HSE06's path, and the other functionals on r²SCAN's. Each member has its own lowest route, so the partner atoms can differ, as well as what the series changes. A route has a start and an end. Each is this route's own local minimum, with the reactants or the products side by side, and their lowest form can lie well under it. A site alone was relaxed once from the clean stack's structure, with no search for lower forms. Against 10 measured activation energies of H₂'s reaction with dangling bonds and of the H's loss, with zero-point terms, HSE06 was 0.35 eV off on average (16% of their size). That missed our marks, but beat predicting no change between like cases. The others' mean misses were: HISS 0.36 eV (17%), r²SCAN 0.39 eV (18%). At the Si and Ge of a channel, its barriers counted from H₂ in the gas were on average 0.33 eV too low (21%), and its energies to free an H atom 0.48 eV too high (18%). Some of the measured barriers count from H₂ dissolved in the oxide, which could move that first error by 0.1 eV (6%) either way. Those are all in Si, SiGe, SiC or SiO₂, and no other material's, passivant's or step's energy was checked. On SiO₂ on strained Si₀.₇₅Ge₀.₂₅(001): The disorder of so small a cell leaves a built-in field of about 0.5 V/nm in the film, in HSE06, which shifts its levels with depth. The alloy's order has two planes of pure Si and two of half Ge in turn, which a trend with depth will follow. The three planes beside interface 2 have no Ge."}], "members": [{"member": "0%: a vacancy of O, with Si", "note": "In HSE06 and r²SCAN the program warned that an end may lie above its minimum, which would make the barrier from it too low. In HSE06 and r²SCAN an atom over 5 Å away moves by over 0.4 Å between the ends, so the energies may include a change in the stack itself. In r²SCAN the path passes a well of at least 0.21 eV, so it is more than one step, and only one of its tops was climbed. In r²SCAN the path dips at least 0.06 eV under its start on that side of the top, so the barrier from that dip is higher.", "HSE06": 0.8, "HISS": 0.6, "r²SCAN": 0.73, "r²SCAN+rVV10": 0.51, "RPBE": 1.87}, {"member": "25%: a vacancy of O, with Si₀.₇₅Ge₀.₂₅", "note": "In HSE06 and r²SCAN the program warned that an end may lie above its minimum, which would make the barrier from it too low. In HSE06 and r²SCAN an atom over 5 Å away moves by over 0.4 Å between the ends, so the energies may include a change in the stack itself. In HSE06 the path dips at least 0.09 eV under its start on that side of the top, so the barrier from that dip is higher.", "HSE06": 0.92, "HISS": 0.68, "r²SCAN": 0.81, "r²SCAN+rVV10": 0.58, "RPBE": 2.04}], "agreement": {"margin": 0.05, "all methods": {"on_each_member's_sign": {"agree": 2, "disagree": 0}, "on_each_pair's_order": {"agree": 1, "disagree": 0}}, "HISS against HSE06": {"on_each_member's_sign": {"agree": 2, "disagree": 0}, "on_each_pair's_order": {"agree": 1, "disagree": 0}, "mean_difference": -0.22, "mean_absolute_difference_as_percent_of_the_mean_size": 25.6, "mean_absolute_difference_in_changes_between_members_as_percent_of_their_mean_size": 33.3}, "r²SCAN against HSE06": {"on_each_member's_sign": {"agree": 2, "disagree": 0}, "on_each_pair's_order": {"agree": 1, "disagree": 0}, "mean_difference": -0.09, "mean_absolute_difference_as_percent_of_the_mean_size": 10.5, "mean_absolute_difference_in_changes_between_members_as_percent_of_their_mean_size": 33.3}, "r²SCAN+rVV10 against HSE06": {"on_each_member's_sign": {"agree": 2, "disagree": 0}, "on_each_pair's_order": {"agree": 1, "disagree": 0}, "mean_difference": -0.315, "mean_absolute_difference_as_percent_of_the_mean_size": 36.6, "mean_absolute_difference_in_changes_between_members_as_percent_of_their_mean_size": 41.7}, "RPBE against HSE06": {"on_each_member's_sign": {"agree": 2, "disagree": 0}, "on_each_pair's_order": {"agree": 1, "disagree": 0}, "mean_difference": 1.1, "mean_absolute_difference_as_percent_of_the_mean_size": 127.3, "mean_absolute_difference_in_changes_between_members_as_percent_of_their_mean_size": 41.7}}}]}